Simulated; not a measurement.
{"formula": "Pb(SH)2", "space_group": "Pm", "property": "band gap", "method": {"name": "HSE06, without phonons or spin–orbit coupling, but for the values that name the coupling", "program": "dft", "known_error": "In our tests on 56 compounds of Tl, Pb or Bi, HSE06 without spin–orbit coupling missed the measured gap by 0.5 eV on average, and was usually too wide."}, "notes": ["HSE06's band edges were sought on its k-mesh, at points where the ground state's bands lie at or near their edges, and where its own levels pointed to a narrower gap. So a place that symmetry doesn't fix is usually taken from those bands, and is only rough.", "The change that spin–orbit coupling makes to the gap is from HSE06 made self-consistent with it.", "In our tests on 16 gaps under 4 eV, HSE06 with the coupling was 0.2 eV narrower than measured on average, and it can be 1 eV narrower in an ionic crystal.", "Coordinates of k are in the reciprocal axes of the conventional cell."], "caution": "The crystal's structure or ground state is in some doubt; see the notes after the results.", "structure": {"cell": {"a": 4.235, "b": 4.327, "c": 6.041, "beta": 106.89}, "sites": [["Pb", "1a", 0, 0, 0], ["H", "1a", 0.499, 0, 0.5332], ["H", "1b", 0.6108, 0.5, 0.2259], ["S", "1a", 0.8206, 0, 0.5438], ["S", "1b", 0.5035, 0.5, -0.0082]], "relaxed_in": "r²SCAN", "starting_structure": "a calculated one from the Alexandria database"}, "values": {"band_gap_eV": 1.98, "gap_type": "indirect", "valence_top_at": "zone-boundary point k = (0, 0.5, 0.5)", "conduction_bottom_at": "near k = (0.49, 0, −0.24)", "least_direct_gap_eV": 2.15, "least_direct_gap_at": "near k = (0.51, 0, −0.27)", "band_gap_with_spin_orbit_eV": 1.4, "least_direct_gap_with_spin_orbit_eV": 1.55}, "ground_state": {"method": "r²SCAN", "program": "dft", "energy_above_hull_meV_per_atom": 45, "band_gap_eV": 1.72, "band_gap_with_spin_orbit_eV": 1.15, "magnetic_order": "none"}, "notes_on_the_results": {"notes": ["The remaining notes are on the crystal's structure and ground state.", "The crystal's relaxation moved far from the starting structure."]}, "run_times": {"this_property": ["HSE06 single point with band energies, 2 runs (5 atoms): 9 s (36 k-points, bands at 5 k-points) and 12 s (90 k-points, bands at 11 k-points) on 16 vCPUs (Intel Xeon).", "HSE06+SOC single point with band energies (5 atoms, 36 k-points, bands at 5 k-points): 13 s on 16 vCPUs (AMD EPYC).", "Together these used 9.1 vCPU-minutes."]}}